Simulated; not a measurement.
{"step": "CH3C(CH)(O)O* + O* → CH3C(C)(O)O* + OH*", "face": "Ir(100)", "about": "Part of a network of reactions for the thermal atomic layer deposition of Ir on itself. The slab was cut from the crystal at rev-vdW-DF2's lattice (a = 3.859 Å), and is 7.7 Å thick, with its lowest 60% of atoms held. In rev-vdW-DF2 its surface energy is 22% above that of the lowest face that was tried, (111). In rev-vdW-DF2's tests of this slab with Cl, CO and an adatom, a finer k-mesh than the energies' moved an energy of adsorption by up to 0.009 eV (0.5%), a wider cell (where the site was the same) by 0.02 eV (0.9%), and more held layers by 0.06 eV (3.3%), where the percentages are of those energies' mean size. This face is as it was cut. A real clean Ir(100) takes on a denser, nearly hexagonal top layer, which many adsorbates undo, and which wasn't calculated.", "method": "Plane-wave PAW DFT in our DFT code. rev-vdW-DF2 made the structures and vibrations, from starts that learned potentials proposed, and r²SCAN+rVV10, optB88-vdW and RPBE are single points on those structures. optB88-vdW is close kin to rev-vdW-DF2, so their agreement shows little, and RPBE has no dispersion, so it binds large fragments too weakly. A star marks what is adsorbed. Each fragment is alone in its cell on a clean face, where a film that grows is crowded and rough. Energies are electronic, with no zero-point energy unless they say so. The slab is Ir80, with its lowest 48 atoms held, in a cell of 1.19 nm² by 25 Å, with a dipole correction. Its k-mesh is 2×2 shifted for structures and 3×3 shifted for energies, which are extrapolated from a Gaussian smearing of 0.2 eV. Each energy had a search for lower electronic states. rev-vdW-DF2's also tested for a magnet, and the other methods have spin only where it found one. Wavenumbers are with the slab held still, so by the reduced mass the stretch of a bond to one of its atoms is too low, by up to about half where that atom is much the lighter. Reactants and products are each at their lowest found, and apart, from runs that aren't among those timed here. Atoms count as bonded within 1.22 times the sum of their covalent radii plus 0.1 Å, and hollows of different stacking aren't told apart.", "search": "The learned potential PET-MAD began 18 scans and 40 guesses with the bonds half made, and refined the lowest, which it also tried at 24 other places. Another learned potential climbed from 32 copies of the lowest tops. DFT tried 3 of the lowest paths, and a lower one may exist. Moves between sites and conformers are taken to be faster than the step. One calculator jumped between all these structures, which is the likely cause of any warning on its trajectory's energy.", "known_errors": ["Against 15 barriers of small molecules on Ru, Rh, Ir and NiAl, derived from measurements (three are those of functionals that match molecular beams, one of them RPBE), the mean absolute error was 0.41 eV (46% of the mean size) in rev-vdW-DF2, 0.50 (55%) in r²SCAN+rVV10, 0.35 (39%) in optB88-vdW and 0.16 (18%) in RPBE. On average rev-vdW-DF2 put the 7 from the gas 0.56 eV (77%) too low, the 5 splittings on the surface 0.29 eV (31%) too low and the 3 recombinations 0.28 eV (22%) too high. In rev-vdW-DF2, 29 differences between them of over 0.2 eV (0.87 on average) were 58% off, and 86% had the right sign. So rev-vdW-DF2 missed our pass mark (0.2 eV and 25%, with differences under 50% off and 85% right in sign). RPBE met it. Trends between faces are barely tested. No measured case had a halogen, a precursor or a large ligand, or was on Mo or a silicide.", "A random 162 steps were searched again on PET-MAD alone, about three times as hard and from another seed. In rev-vdW-DF2 its top was over 0.1 eV lower (about 14% of a typical barrier) in 24, and that much higher in 11. Only 10 of the lower ones were converged saddles that lead to the products, and those were at most 0.5 eV lower.", "As a test of the program alone, VASP made r²SCAN+rVV10 single points on the same structures for 1099 steps of smaller fragments without spin. Its barriers differed from our DFT code's by a mean 0.004 eV (0.6% of their mean size), and by at most 0.03."], "outcome": "The top is a saddle that was converged on DFT's forces, with a negative curvature along its mode. DFT relaxations from its two sides gave the structures before and after it. Those could stop at 0.05 eV/Å, so either may be a shelf and no true minimum.", "top_above_the_reactants_eV": {"rev-vdW-DF2": 0.74, "r²SCAN+rVV10": 0.78, "optB88-vdW": 0.81, "RPBE": 0.81, "range": "0.07 eV, 9% of their mean size (0.07 eV without RPBE)"}, "reaction_energy_eV": {"rev-vdW-DF2": 0.07, "r²SCAN+rVV10": 0.05, "optB88-vdW": 0.11, "RPBE": -0.04, "range": "0.15 eV, of values near zero (0.06 eV without RPBE)", "signs": "differ, but only by RPBE's"}, "rates": {"about": "By transition-state theory, at kT/h over the highest in free energy of the top and the two sides, with no tunnelling, diffusion or count of equivalent paths. Where two fragments meet, a constant is per site, and is to be multiplied by both coverages. The adsorbate's atoms vibrate harmonically on a rigid slab, with imaginary modes and those under 50 cm⁻¹ raised to that, which understates the entropy of what is loosely bound.", "°C": [200, 300, 400], "forward": {"rev-vdW-DF2_zero_point_change_to_the_top_eV": -0.14, "rev-vdW-DF2_prefactor_over_the_top_at_300_°C_per_s": "5.8e+12", "log10_rate_constant_per_s": {"rev-vdW-DF2": [6.3, 7.5, 8.3], "r²SCAN+rVV10": [5.9, 7.2, 8.0], "optB88-vdW": [5.6, 6.9, 7.8], "RPBE": [5.5, 6.8, 7.8], "range": [0.8, 0.7, 0.5], "range_without_RPBE": [0.7, 0.6, 0.5]}}, "backward": {"rev-vdW-DF2_zero_point_change_to_the_top_eV": -0.15, "rev-vdW-DF2_prefactor_over_the_top_at_300_°C_per_s": "3.4e+12", "log10_rate_constant_per_s": {"rev-vdW-DF2": [6.9, 7.9, 8.6], "r²SCAN+rVV10": [6.3, 7.4, 8.2], "optB88-vdW": [6.6, 7.7, 8.4], "RPBE": [5.0, 6.3, 7.3], "range": [1.9, 1.6, 1.3], "range_without_RPBE": [0.6, 0.5, 0.4]}}}, "in_rev-vdW-DF2": {"apart": {"CH3C(CH)(O)O*": "C to 2 Ir; O to 2 Ir; O to 1 Ir", "O*": "O to 2 Ir", "CH3C(C)(O)O*": "C to 2 Ir; O to 1 Ir (×2)", "OH*": "O to 2 Ir"}, "along_the_path": {"before": {"eV_against_the_top_on_the_structures_mesh": -0.72, "parting_C1–H2_Å": 1.1, "forming_H2–O10_Å": 2.19, "bonded": "C to 2 Ir; O to 2 Ir (×2); O to 1 Ir"}, "top": {"eV_against_the_top_on_the_structures_mesh": 0.0, "parting_C1–H2_Å": 1.38, "forming_H2–O10_Å": 1.24, "bonded": "C to 2 Ir; O to 2 Ir (×2); O to 1 Ir"}, "after": {"eV_against_the_top_on_the_structures_mesh": -0.39, "parting_C1–H2_Å": 2.17, "forming_H2–O10_Å": 0.99, "bonded": "C to 2 Ir; O to 2 Ir (×2); O to 1 Ir"}}, "at_the_top": {"bonds_to_the_slab_Å": {"C1–Ir(s)": [1.94, 2.06], "O8–Ir(s)": [2.03, 2.12], "O9–Ir(s)": [2.03], "O10–Ir(s)": [2.01, 2.04]}, "own_bonds_Å": {"C1–H2": 1.38, "C1–C3": 1.53, "C3–C4": 1.51, "C3–O8": 1.56, "C3–O9": 1.35, "H2–O10": 1.24}, "bader_charge_e": -1.6, "bader_charges_e": {"C1": -0.43, "C3": 0.9, "C4": 0.04, "O8": -0.8, "O9": -0.98, "O10": -0.83}, "work_function_eV": {"clean": 5.81, "with_it": 5.47}, "d_band_centre_of_the_bonded_atoms_when_clean_eV": -2.02, "largest_move_of_a_slab_atom_Å": 0.2, "wavenumbers_cm-1": "1453i 147 168 206 211 273 334 345 371 392 425 500 516 571 586 630 681 877 928 1016 1084 1117 1168 1298 1347 1420 1423 2962 3039 3046", "structure_Å": "C1 0.00 0.00 1.46; H2 0.08 1.34 1.79; C3 0.23 -1.28 2.27; C4 0.47 -1.13 3.75; H5 0.77 -2.10 4.17; H6 1.26 -0.38 3.93; H7 -0.46 -0.80 4.23; O8 1.61 -1.59 1.61; O9 -0.65 -2.29 2.01; O10 0.12 2.54 1.51; Ir(s) -1.30 0.00 0.02; Ir(s) 1.61 -0.02 0.18; Ir(s) 1.60 -2.87 0.05; Ir(s) -1.19 -2.74 0.11; Ir(s) -1.27 2.73 0.07; Ir(s) 1.58 2.71 0.09"}}, "run_times": ["a search for a fragment's poses with the learned potential PET-MAD (89 atoms): 569 s on 16 vCPUs (AMD EPYC).", "a search for a step's saddles with the learned potential PET-MAD (90 atoms): 690 s on 16 vCPUs (AMD EPYC).", "rev-vdW-DF2 search for a saddle and its ends in our DFT code, with the learned potential PET-MAD choosing the steps (90 atoms): 3,028 s on 16 vCPUs (Intel Xeon).", "rev-vdW-DF2 relaxation of a slab in our DFT code (80 atoms): 58 s on 16 vCPUs (Intel Xeon).", "rev-vdW-DF2 single point on a slab in our DFT code, with a search for lower electronic states, 3 runs (80 to 90 atoms): 29 to 655 s each on 16 vCPUs (AMD EPYC, Intel Xeon).", "r²SCAN+rVV10 single point on a slab in our DFT code, with a search for lower electronic states, 2 runs (80 to 90 atoms): 193 to 477 s each on 16 vCPUs (AMD EPYC, Intel Xeon).", "optB88-vdW single point on a slab in our DFT code, with a search for lower electronic states, 2 runs (80 to 90 atoms): 49 to 70 s each on 16 vCPUs (AMD EPYC).", "RPBE single point on a slab in our DFT code, with a search for lower electronic states, 2 runs (80 to 90 atoms): 56 to 109 s each on 16 vCPUs (AMD EPYC, Intel Xeon).", "searches for saddles and their ends with a learned potential, and not DFT (90 atoms): 5 s on one shared H100.", "rev-vdW-DF2 force constants of an adsorbate by finite differences in our DFT code, 2 runs (90 atoms): 837 to 887 s each on 16 vCPUs (AMD EPYC)."]}